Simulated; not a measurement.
{"formula": "Zr4Co7Ge6", "space_group": "Im-3m", "property": "magnetic moments under pressure", "method": {"name": "r²SCAN, from cells of slightly less and more volume with the shape and atoms relaxed, at 0 K", "program": "dft", "known_error": "In our tests of r²SCAN on three strongly magnetic metals, the net moment's fall with pressure was within 12% of the measured one in two of them, but three times too small in YFe₂, and in 29 crystals whose d ln m/d ln V was 1 or more, another meta-GGA found no magnetic order in half, and typically differed by a factor of two in the rest."}, "notes": ["Those differ slightly, which adds to the error of any difference between the runs, and can by itself fail a check.", "The remaining notes are on the crystal's structure and ground state.", "r²SCAN can give a metal moments that are too large, or that the real one lacks, and can choose the wrong order."], "caution": "The crystal's structure or ground state is in some doubt; see the notes after the results.", "values": {"log_moment_slope_with_log_volume": 3.67, "hydrostatic_bulk_modulus_GPa": 164}, "structure": {"cell": {"a": 7.852}, "sites": [["Zr", "8c", 0.25, 0.25, 0.25], ["Co", "2a", 0, 0, 0], ["Co", "12d", 0.25, 0, 0.5], ["Ge", "12e", 0.3171, 0, 0]], "relaxed_in": "r²SCAN", "starting_structure": "a calculated one from the Materials Project"}, "ground_state": {"method": "r²SCAN", "program": "dft", "energy_above_hull_meV_per_atom": 0, "magnetic_order": "ferrimagnetic"}, "notes_on_the_results": {"notes": ["With 2% less and more volume (steps of 0.02 in ln V), and the shape and atoms relaxed, in the same magnetic order, the pressure changes by +3.43 and −3.12 GPa, which is a bulk modulus of 164 GPa.", "The integral of the spin density's size, which is 0.41 μB per atom, changes by −7.25% when squeezed and by +7.42% when stretched, so d ln m/d ln V is 3.67. The net moment changes by +0.002 and 0.000 μB per formula unit.", "The remaining notes are on the crystal's structure and ground state.", "A non-collinear magnetic order, of which none was calculated, is likely to be lower.", "In its magnetic order, a distortion strains the crystal by up to 0.4% and shifts atoms by up to 0.02 Å, which is averaged out in the structure that is given."]}, "run_times": {"this_property": ["r²SCAN relaxation in a fixed cell, 4 runs (17 atoms, 8×8×8 k-mesh, spin-polarised): from 33 s (1 step) to 63 s (4 steps) on 16 vCPUs (AMD EPYC), summing to 3.2 min.", "r²SCAN relaxation in a fixed cell (17 atoms, 8×8×8 k-mesh, spin-polarised, 3 steps): 2.5 min on 16 vCPUs (AMD EPYC).", "Together these used 91 vCPU-minutes."]}}